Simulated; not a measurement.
{"formula": "SrCu5As2", "space_group": "Immm", "property": "orbital make-up of the electronic states", "method": {"name": "r²SCAN, with Löwdin's projections of the states", "program": "our DFT code", "known_error": "In our tests on 61 crystals, our DFT code and VASP agreed within 0.05 eV on a centre and 1 point on a share nine times in ten, but another choice of orbitals often changes a share by 10 to 60% of itself, and typically moves a centre by 0.1 eV, or by 0.3 for an early metal's d and 0.7 for a metal's p."}, "notes": ["Our DFT code projects the states on free atoms' orbitals, made orthogonal by Löwdin's method, and our own script averages over energy, so counts and shares are approximate.", "A shell's centre is the mean energy of the middle 80% of its filled states, over all its element's atoms, and its marks are the means around their 10% and 90% points. Its count includes its share of the bonds, so a formally empty shell has one too.", "Energies are from the Fermi level, and states are counted down to −12 eV, or −17 for As 4s and As 4p. A shell may have gaps between its marks, so its centre is a mean and needn't be a level. Weight in a distant band can pull a mark far out, and the centre too.", "Densities of states are of both spins, and are converged to about 5%, except beside narrow peaks and in dips. Those at the Fermi level are averaged over about 0.1 eV, so beside a steep edge they take in its tail.", "The rest of the states lies in shells that aren't named, such as most elements' outer s, or in no orbital, as between the atoms. Most metals' empty p shells aren't projected on, so their neighbours' counts and shares take in part of that weight.", "The empty d shell of Sr is projected on for the shares, and not for the counts.", "The d shell of Sr is wide enough to take in part of the neighbours' states, so its weight at the Fermi level can be too high."], "structure": {"cell": {"a": 4.069, "b": 6.794, "c": 9.359}, "sites": [["Sr", "2a", 0, 0, 0], ["Cu", "2d", 0.5, 0, 0.5], ["Cu", "8l", 0, 0.1761, 0.3613], ["As", "4j", 0.5, 0, 0.2485]], "relaxed_in": "r²SCAN", "starting_structure": "a calculated one from the Alexandria database"}, "values": {"filled_shells": {"Cu 3d": {"electrons_per_atom": 9.8, "centre_eV": -3.1, "lower_mark_eV": -4.4, "upper_mark_eV": -2.0}, "As 4s": {"electrons_per_atom": 1.7, "centre_eV": -11.68, "lower_mark_eV": -12.6, "upper_mark_eV": -5.4}, "As 4p": {"electrons_per_atom": 4.3, "centre_eV": -3.89, "lower_mark_eV": -6.3, "upper_mark_eV": -0.8}}, "states_at_the_fermi_level_per_eV_per_atom": 0.3, "mean_states_per_eV_per_atom_in_ranges_from_the_fermi_level": {"−1.5 to 0 eV": 0.41, "−0.3 to 0 eV": 0.32, "0 to 0.3 eV": 0.3, "0 to 1.5 eV": 0.22}, "shares_at_the_fermi_level_percent": {"As 4p": 35, "Cu 3d": 25, "Sr 4d": 13, "As 4s": 2, "the rest": 25}, "states_at_the_fermi_level_per_eV_per_atom_of_its_element": {"Sr 4d": 0.32, "Cu 3d": 0.12, "As 4s": 0.026, "As 4p": 0.42}}, "ground_state": {"method": "r²SCAN", "program": "our DFT code", "energy_above_hull_meV_per_atom": 101, "magnetic_order": "none"}, "notes_on_the_results": {"notes": ["Within 1.5 eV of the Fermi level the density of states, per eV and atom and averaged over about 0.1 eV, is highest (0.74) at the lower end of that range. Within 1.5 eV of the Fermi level it is lowest (0.14) at the upper end of that range."]}, "run_times": {"this_property": ["Our DFT code, r²SCAN single point with density of states, 2 runs (8 atoms, 10×10×10 k-mesh, 19×19×19 k-mesh for the density of states): 40 s to 1.8 min each on 16 vCPUs.", "Of these, the runs added for the analysis of the shells (methods run: r²SCAN) used 11 vCPU-minutes.", "Of these, the runs added for the analysis of the Fermi level (methods run: r²SCAN) used 29 vCPU-minutes.", "A calculation may also rest on runs that weren't added for it."]}}